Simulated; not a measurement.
{"material": "amorphous Ge₃₃As₁₄Si₈Se₄₅", "family": "chalcogenide glasses", "design": {"Ge": 33, "As": 14, "Sb": 0, "Si": 8, "Ga": 0, "chalcogens": {"Se": 100}}, "nominal_atomic_percent": {"Ge": 33, "As": 14, "Si": 8, "Se": 45.0}, "method": "A learned potential (a NEP fitted to r²SCAN-D3) cooled 16 melts of about 400 atoms from 1400 K at 0.5 K/ps in LAMMPS. The melts were cooled under 0.1 GPa, which was then released. The densities and neighbours are the potential's, at 300 K, over the 16 that stayed amorphous. The mean coordination counts an atom's neighbours, which lie within 1.18 times the sum of the covalent radii. The neighbours are counted in the same way. The rest are means over small cells, which the potential quenched faster. r²SCAN-D3 in the DFT code relaxed the atoms without spin, in a cell whose volume the potential had set, and HSE06 was run on the result. A gap lies between a cell's highest filled and lowest empty levels at Γ. The gap without tail states leaves about four orbitals per hundred atoms out of each band. The formation energy is from the elements' crystals, with no correction. The quench is many orders of magnitude faster than any real melt's, and the glass has no hydrogen or pores, so a deposited film may be denser or lighter. This composition may crystallise or unmix when it is really melted. In tests r²SCAN-D3 lowered the potential's resting cells by 20 to 75 meV/atom, so the potential's structures are approximate.", "check_against_measurements": {"summary": "This method's density was compared with 44 bulk chalcogenide glasses. It was 5% low on average and 12% low at worst, and a change between any two was off by 4.4% (root mean square). Between like glasses of one series it did no better than keeping the volume of an atom constant. The error follows the composition, for a reason that is unchecked. Ge–As–Se glasses with at most 25% Ge and at least 60% Se were 6 to 10% too light and GeS₂ 12%, while selenides with 33 to 40% Ge were within 2%, glasses with Ga within about 3%, and tellurides 0 to 5% too light. The number density is the same quantity over the known mean mass, so it has the same errors. No deposited film was compared, and nor was any gap, formation energy or coordination number.", "properties": {"density": {"bar": "met", "least_change_taken_as_resolved": "13%"}, "number density": {"bar": "met", "least_change_taken_as_resolved": "13%"}}}, "density_g_per_cm3": {"mean": 4.333, "standard_error": 0.012}, "atoms_per_nm3": {"mean": 36.124, "standard_error": 0.096}, "mean_coordination": {"mean": 2.97, "standard_error": 0.005}, "formation_energy_ev_per_atom": {"mean": -0.124, "standard_error": 0.004}, "r2scan_gap_ev": {"mean": 0.682, "standard_error": 0.128}, "r2scan_gap_without_tail_states_ev": {"mean": 1.526, "standard_error": 0.055}, "hse06_gap_ev": {"mean": 0.966, "standard_error": 0.157}, "hse06_gap_without_tail_states_ev": {"mean": 1.933, "standard_error": 0.06}, "each_glass_density_g_per_cm3": [4.335, 4.358, 4.323, 4.349, 4.366, 4.373, 4.383, 4.324, 4.318, 4.272, 4.289, 4.41, 4.312, 4.27, 4.392, 4.257], "neighbours": {"As": {"As": {"number": 1.062, "distance_angstrom": 2.498}, "Ge": {"number": 1.645, "distance_angstrom": 2.51}, "Si": {"number": 0.223, "distance_angstrom": 2.398}, "Se": {"number": 0.219, "distance_angstrom": 2.425}}, "Ge": {"As": {"number": 0.698, "distance_angstrom": 2.51}, "Ge": {"number": 0.902, "distance_angstrom": 2.545}, "Si": {"number": 0.018, "distance_angstrom": 2.446}, "Se": {"number": 2.065, "distance_angstrom": 2.479}}, "Si": {"As": {"number": 0.391, "distance_angstrom": 2.398}, "Ge": {"number": 0.074, "distance_angstrom": 2.446}, "Si": {"number": 0.02, "distance_angstrom": 2.358}, "Se": {"number": 3.516, "distance_angstrom": 2.295}}, "Se": {"As": {"number": 0.068, "distance_angstrom": 2.425}, "Ge": {"number": 1.514, "distance_angstrom": 2.479}, "Si": {"number": 0.625, "distance_angstrom": 2.295}}}, "small_cells": {"asked": 6, "relaxed": 6, "with_hse06": 6, "whose_relaxation_ended_early": 0, "with_crystalline_order": 0}, "run_times": ["a learned potential's quench at 0.5 K/ps in LAMMPS, 4 melts to a run, 4 runs (400 atoms): 4,692 to 4,844 s each on 4 vCPUs (Intel Xeon).", "a learned potential's quench of 6 small cells in LAMMPS (82 atoms): 231 s on 4 vCPUs (AMD EPYC).", "r²SCAN-D3 relaxation, 6 runs (77 to 83 atoms): 86 to 623 s each on 16 vCPUs (AMD EPYC, Intel Xeon).", "r²SCAN-D3 single point, 6 runs (77 to 83 atoms): 9 to 23 s each on 16 vCPUs (AMD EPYC, Intel Xeon).", "HSE06 single point, 6 runs (77 to 83 atoms): 21 to 58 s each on 16 vCPUs (AMD EPYC, Intel Xeon)."]}